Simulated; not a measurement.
{"formula": "Ba3Pd2Au4", "space_group": "C2/m", "property": "orbital make-up of the electronic states", "method": {"name": "r²SCAN, with Löwdin's projections of the states", "program": "our DFT code", "known_error": "In our tests on 61 crystals, our DFT code and VASP agreed within 0.05 eV on a centre and 1 point on a share nine times in ten, but another choice of orbitals often changes a share by 10 to 60% of itself, and typically moves a centre by 0.1 eV, or by 0.3 for an early metal's d and 0.7 for a metal's p."}, "notes": ["Our DFT code projects the states on free atoms' orbitals, made orthogonal by Löwdin's method, and our own script averages over energy, so counts and shares are approximate.", "A shell's centre is the mean energy of the middle 80% of its filled states, over all its element's atoms, and its marks are the means around their 10% and 90% points. Its count includes its share of the bonds, so a formally empty shell has one too.", "Energies are from the Fermi level, and states are counted down to −12 eV, or −17 for Ba 5p. A shell may have gaps between its marks, so its centre is a mean and needn't be a level. Weight in a distant band can pull a mark far out, and the centre too.", "Densities of states are of both spins, and are converged to about 5%, except beside narrow peaks and in dips. Those at the Fermi level are averaged over about 0.1 eV, so beside a steep edge they take in its tail.", "The empty d shell of Ba is projected on for the shares, and not for the counts.", "The d shell of Ba is wide enough to take in part of the neighbours' states, so its weight at the Fermi level can be too high.", "These states are calculated without spin–orbit coupling, which would split Au 5d and Ba 5p."], "caution": "Some of these results are doubtful; see the notes after them.", "structure": {"cell": {"a": 11.849, "b": 4.737, "c": 9.228, "beta": 106.08}, "sites": [["Ba", "2a", 0, 0, 0], ["Ba", "4i", 0.3311, 0, 0.3373], ["Pd", "4i", 0.3923, 0, 0.7222], ["Au", "4i", 0.055, 0, 0.3837], ["Au", "4i", 0.28, 0, 0.94]], "relaxed_in": "r²SCAN", "starting_structure": "a calculated one from the Alexandria database"}, "values": {"filled_shells": {"Ba 5p": {"electrons_per_atom": 6.0, "centre_eV": -13.71, "lower_mark_eV": -13.9, "upper_mark_eV": -13.5}, "Pd 4d": {"electrons_per_atom": 9.6, "centre_eV": -2.19, "lower_mark_eV": -4.2, "upper_mark_eV": -1.4}, "Au 5d": {"electrons_per_atom": 9.8, "centre_eV": -4.35, "lower_mark_eV": -5.2, "upper_mark_eV": -2.9}}, "states_at_the_fermi_level_per_eV_per_atom": 0.33, "mean_states_per_eV_per_atom_in_ranges_from_the_fermi_level": {"−1.5 to 0 eV": 0.36, "−0.3 to 0 eV": 0.27, "0 to 0.3 eV": 0.36, "0 to 1.5 eV": 0.48}, "shares_at_the_fermi_level_percent": {"Ba 5d": 38, "Pd 4d": 13, "Au 5d": 9, "the rest": 41}, "states_at_the_fermi_level_per_eV_per_atom_of_its_element": {"Ba 5d": 0.37, "Pd 4d": 0.19, "Au 5d": 0.065}}, "ground_state": {"method": "r²SCAN", "program": "our DFT code", "energy_above_hull_meV_per_atom": 24, "magnetic_order": "none"}, "notes_on_the_results": {"notes": ["Within 1.5 eV of the Fermi level the density of states, per eV and atom and averaged over about 0.1 eV, is highest (0.73) at +1.00 eV. Within 1.5 eV of the Fermi level it is lowest (0.23) at −1.30 eV.", "The rest of the states lies in shells that aren't named, such as most elements' outer s, or in no orbital, as between the atoms. At the Fermi level it is so large that the named shells are a poor description. Most metals' empty p shells aren't projected on, so their neighbours' counts and shares take in part of that weight."]}, "run_times": {"this_property": ["Our DFT code, r²SCAN single point with density of states, 2 runs (9 atoms, 256 k-points, 1,800-point k-mesh for the density of states): 51 to 63 s each on 16 vCPUs (AMD EPYC).", "Of these, the runs added for the analysis of the shells (methods run: r²SCAN) used 14 vCPU-minutes.", "Of these, the runs added for the analysis of the Fermi level (methods run: r²SCAN) used 17 vCPU-minutes.", "A calculation may also rest on runs that weren't added for it."]}}